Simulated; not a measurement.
{"formula": "Mg2RhSi2", "space_group": "C2/m", "property": "orbital make-up of the electronic states", "method": {"name": "r²SCAN, with Löwdin's projections of the states", "program": "our DFT code", "known_error": "In our tests on 61 crystals, our DFT code and VASP agreed within 0.05 eV on a centre and 1 point on a share nine times in ten, but another choice of orbitals often changes a share by 10 to 60% of itself, and typically moves a centre by 0.1 eV, or by 0.3 for an early metal's d and 0.7 for a metal's p."}, "notes": ["Our DFT code projects the states on free atoms' orbitals, made orthogonal by Löwdin's method, and our own script averages over energy, so counts and shares are approximate.", "A shell's centre is the mean energy of the middle 80% of its filled states, over all its element's atoms, and its marks are the means around their 10% and 90% points. Its count includes its share of the bonds, so a formally empty shell has one too.", "Energies are from the Fermi level, and states are counted down to −12 eV, or −17 for Si 3p. A shell may have gaps between its marks, so its centre is a mean and needn't be a level. Weight in a distant band can pull a mark far out, and the centre too.", "Densities of states are of both spins, and are converged to about 5%, except beside narrow peaks and in dips. Those at the Fermi level are averaged over about 0.1 eV, so beside a steep edge they take in its tail.", "The rest of the states lies in shells that aren't named, such as most elements' outer s, or in no orbital, as between the atoms. Most metals' empty p shells aren't projected on, so their neighbours' counts and shares take in part of that weight."], "values": {"filled_shells": {"Rh 4d": {"electrons_per_atom": 8.6, "centre_eV": -3.35, "lower_mark_eV": -5.5, "upper_mark_eV": -1.4}, "Si 3p": {"electrons_per_atom": 3.4, "centre_eV": -3.59, "lower_mark_eV": -6.8, "upper_mark_eV": -0.8}}, "states_at_the_fermi_level_per_eV_per_atom": 0.26, "mean_states_per_eV_per_atom_in_ranges_from_the_fermi_level": {"−1.5 to 0 eV": 0.4, "−0.3 to 0 eV": 0.32, "0 to 0.3 eV": 0.24, "0 to 1.5 eV": 0.26}, "shares_at_the_fermi_level_percent": {"Si 3p": 51, "Rh 4d": 25, "the rest": 24}, "states_at_the_fermi_level_per_eV_per_atom_of_its_element": {"Rh 4d": 0.32, "Si 3p": 0.34}}, "structure": {"cell": {"a": 9.809, "b": 4.048, "c": 9.502, "beta": 117.89}, "sites": [["Mg", "4i", 0.0045, 0, 0.18], ["Mg", "4i", 0.1927, 0, 0.6072], ["Rh", "4i", 0.2734, 0, 0.1344], ["Si", "4i", 0.3632, 0, 0.9411], ["Si", "4i", 0.4882, 0, 0.6177]], "relaxed_in": "r²SCAN", "starting_structure": "a calculated one from the Open Quantum Materials Database"}, "ground_state": {"method": "r²SCAN", "program": "our DFT code", "energy_above_hull_meV_per_atom": 11, "magnetic_order": "none"}, "notes_on_the_results": {"notes": ["Within 1.5 eV of the Fermi level the density of states, per eV and atom and averaged over about 0.1 eV, is highest (0.52) at −1.40 eV. Within 1.5 eV of the Fermi level it is lowest (0.23) at +0.35 eV."]}, "run_times": {"this_property": ["Our DFT code, r²SCAN single point with density of states (10 atoms, 10×10×10 k-mesh, 18×18×18 k-mesh for the density of states): 60 s on 16 vCPUs (AMD EPYC)."]}}